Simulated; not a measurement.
{"formula": "SrAg3In2", "space_group": "P6_3/mmc", "property": "relaxed structure and formation energy", "method": {"name": "r²SCAN", "program": "dft", "known_error": "On alloys and other crystals with few anions or none in our tests, it missed measured formation enthalpies by 0.05 eV per atom and volumes by 1.5% on average. Its competing phases and elements may have used any of our builds. Put on one zero, their energies agreed within 0.13 meV per atom in nine of ten, but about one magnetic run in fifty ended in another state."}, "notes": ["The hull is built from a list of measured and predicted phases of these elements, in the same method. Most of those were relaxed by a learned potential and then loosely by DFT, which in a few left the potential's cell as it was.", "In our tests the cohesive energies of 22 transition metals missed by 0.4 eV per atom on average, and a compound carries its elements' errors in proportion.", "The states at the Fermi level are averaged over about 0.1 eV.", "A label such as Ag1 counts that element's sites, in the structure's order.", "The formation energy is relative to fcc Sr (ferromagnetic in r²SCAN, unlike the real metal; the moments lower that metal by about 8 meV per Sr atom), fcc Ag and tetragonal In.", "Our list of phases has no other structure of this formula, so none was compared."], "caution": "Some of these results are doubtful; see the notes after them.", "structure": {"cell": {"a": 4.767, "c": 14.66}, "sites": [["Sr", "2b", 0, 0, 0.25], ["Ag", "2a", 0, 0, 0], ["Ag", "4f", "1/3", "2/3", 0.0943], ["In", "4f", "1/3", "2/3", 0.6013]], "relaxed_in": "r²SCAN", "before_relaxation": {"source": "a calculated one from the Alexandria database", "space_group": "P6_3/mmc", "cell": {"a": 4.864, "c": 14.028}, "sites": [["Sr", "2b", 0, 0, 0.25], ["Ag", "2a", 0, 0, 0], ["Ag", "4f", "1/3", "2/3", 0.1269], ["In", "4f", "1/3", "2/3", 0.5853]]}}, "values": {"formation_energy_eV_per_atom": -0.247, "energy_above_hull_meV_per_atom": 64, "cohesive_energy_eV_per_atom": 2.78, "band_gap_eV": 0.0, "states_at_fermi_level_per_eV_per_atom": 0.39, "unenhanced_sommerfeld_coefficient_mJ_per_K2_per_mol_of_atoms": 0.92, "density_g_per_cm3": 7.38, "volume_Å3_per_atom": 24.04, "magnetic_order": "none", "dimensions_of_bonding": 3, "is_polar": false, "nearest_neighbours_Å": {"Ag–In": 2.75, "Ag–Ag": 3.08, "Sr–In": 3.51}, "neighbours": {"Sr": "6 In at 3.51 Å and 8 Ag (6 at 3.58 and 2 at 3.66 Å)", "Ag1": "6 Ag at 3.08 Å, 6 In at 3.13 Å and 2 Sr at 3.66 Å", "Ag2": "4 In (3 at 2.75 and 1 at 2.87 Å), 3 Ag at 3.08 Å and 3 Sr at 3.58 Å", "In": "7 Ag (3 at 2.75, 1 at 2.87 and 3 at 3.13 Å) and 3 Sr at 3.51 Å"}, "lowest_mixture_of_other_formulas": [{"formula": "SrIn2", "space_group": "P6_3/mmc", "share_of_atoms": 0.5, "formation_energy_eV_per_atom": -0.621, "structure_is_from": "the Materials Project"}, {"formula": "Ag", "share_of_atoms": 0.5}], "energy_above_that_mixture_meV_per_atom": 64}, "notes_on_the_results": {"notes": ["DFT reaches this structure both by itself and after a learned potential has taken the relaxation's first steps. No distortion of lower symmetry was looked for, except any that an order of spins or orbitals brings, so the crystal may be unstable against one.", "The crystal's relaxation moved far from the starting structure.", "No lower state came from starting with parallel spins."]}, "run_times": {"relaxation_and_ground_state": ["The learned potential PET-MAD, first guess at the structure, which DFT may not use (12 atoms): 12 s on 4 vCPUs (AMD EPYC).", "r²SCAN single point, 6 runs (12 atoms): from 6 s (192 k-points, light settings) to 19 s (50 k-points, spin-polarised) on 4 vCPUs, summing to 79 s.", "r²SCAN relaxation, 2 runs (12 atoms, 7 steps): 12 s (192 k-points) and 29 s (484 k-points) on 16 vCPUs.", "r²SCAN relaxation (12 atoms, 72 k-points, 9 steps): 20 s on 4 vCPUs (AMD EPYC).", "r²SCAN single point with band energies (12 atoms, 192 k-points, bands at 90 k-points): 18 s on 16 vCPUs (Intel Xeon).", "Together these used 23 vCPU-minutes."]}}